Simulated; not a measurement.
{"film": "amorphous In–Ga–Zn oxide (In:Ga:Zn = 3:2:1)", "defect": "an oxygen vacancy", "series": "Oxygen vacancies in amorphous In–Ga–Zn oxide (In:Ga:Zn = 3:2:1), from site to site", "method": "Plane-wave PAW DFT in our DFT code, at the one k-point (¼, ¼, ¼) and at the film's own fixed lattice. r²SCAN found the structures, with the middle of a smooth cutoff at 330 eV in the searches and then at 540 eV. HSE06, DD-PBE0 and HISS are single points at those structures, at 510 eV. DD-PBE0 has 1/ε∞ = 0.267 of exact exchange, by the film's calculated ε∞, and HISS is a double range-separated hybrid. An even number of electrons was relaxed without spin, and then tested for a lower magnetic state in r²SCAN, but in the hybrids only at saddles with a narrow gap. \"HSE06, relaxed\" is no single point, but has each structure converged again in HSE06. At each charge DFT relaxed starting structures about the site, and for a full shell that stayed there a learned potential proposed more. The lowest form at the site was taken, which needn't be the lowest in the cell. Where hops were searched, it then settled, step by step, into any lower minimum that it reaches with its electrons kept, either over less than 0.2 eV or, if that minimum is no hop away, by a way no higher than its lowest hop. Values are for the settled form unless they say otherwise. A vacancy lies at that O site of the perfect film which is left over when all O are matched to those by the least movement, so it can move while trapped electrons stay on some of the same metals. An ionised one often settles at another site, and its main level then includes that move. Annealing, which wasn't done, would let an ionised one find lower sites and the glass close up further about it, and so raise its levels. A formation energy has the Fermi level at the conduction edge, counts O from ½O₂ and H from ½H₂ at rest, and has Kumagai and Oba's correction for a charge's images. A level (q/q′) is the Fermi level at which those charges tie. Levels are counted from the same method's conduction edge in the perfect cell, with its atoms at rest, so a negative one is in the gap and a positive one in the band. That edge is at Γ, from a 2×2×2 mesh. Electrons that spread over more than a quarter of the atoms are the band's, and give no value. Atoms' shares and charges, lengths and harmonic wavenumbers are r²SCAN's. A free energy adds the ideal gas and three modes for each atom that comes or goes, and no other change in the film's vibrations or edges. To see whether the glass itself had relaxed, each full shell's form was undone, with any missing O put back in the best of up to 25 holes. A form one hop away wasn't, and may include such a gain. It's the end of one of the lowest few hops, and others may end lower. In, Ga and Zn count as bonded to O within 2.65, 2.35 and 2.5 Å, and to H within 2.45, 2.2 and 2.25. A bond to O is broken or made if it passes that by 0.15 Å on both sides. Coordinates are in Å from the O, the vacant site, the H or the middle of two H.", "film's_making": "The film is modelled by 8 cubic, periodic and stoichiometric cells of 174 atoms, with no surface and no hydrogen of their own. A learned potential cooled each from a melt, at 10 K/ps from 1,900 to 700 K, at no pressure. r²SCAN relaxed the cells to zero pressure, though a cube keeps a shear stress of about 1 GPa, and aged them: it put a vacancy (neutral, and +2) or a proton at each O, or a hydride beside each metal atom, relaxed, undid that and relaxed again, and kept any form that was over 0.04 eV lower with no O–O or metal–metal bond. A wider search can still find lower ones. A sputtered or ALD film isn't made so, and its structure may differ.", "known_errors": "At 34 sites r²SCAN's search was repeated with twice the effort and another seed. Of their 60 forms, 49 kept their energy within 0.05 eV. Seven came out lower, by up to 0.4 eV (about 30% of r²SCAN's gap), and four higher, by up to 0.75. Forms in five compositions were relaxed again in cells eight times as large, in r²SCAN at the lower cutoff and with no new search. Some bare vacancies then gave their electrons to the band, and fell by 0.4 to 1.5 eV (30% of r²SCAN's gap or more), so the small cell can hold forms that a film wouldn't. They were all three neutral ones whose filled level lay within 0.3 eV of the conduction edge, three of 13 from there to 0.7, and seven of nine at +1 within 0.6, but none of 13 deeper forms. With electrons kept at the defect, 39 levels moved by 0.05 eV (root mean square; 4% of that gap), and 81 formation energies by 0.06, but 20 others, in which more than five atoms move over 0.5 Å, by 0.18 (15%). At the same structures, 16 r²SCAN levels differed in VASP by 0.04 eV, and 40 formation energies by 0.07 (root mean squares; 3 and 5% of the gap). From each method's conduction edge, 29 levels lay on average 0.57 eV higher in r²SCAN than in the RPA with G₀W₀'s edge, and 0.40 higher in HSE06 (19 and 14% of G₀W₀'s gap). DD-PBE0's and HISS's differed from the RPA's by 2 and 5% of it (root mean squares), though their gaps are 17% wider. Where the ionised vacancy barely stays at its site, how far it settles depends on the search. ", "lab_check": "We found no measured thermodynamic level or formation energy of this defect in an amorphous film, so those and their trends with composition are unchecked. In crystalline ZnO, each method makes the vacancy deep, with no stable +1 charge, as is observed. Its filled level's depth there was 32% (1.0 eV) less than its absorption peak's energy in HSE06, which misses our bar of 0.8 eV, and 9 to 11% less in DD-PBE0 and HISS. With no bar set, 53 neutral vacancies' filled levels in amorphous InGaZnO₄ were compared with the mean optical depths of states in two sorts of transistor, which were put down to vacancies only by comparison with DFT. On average HSE06's were 17 and 31% too shallow, DD-PBE0's 36 and 13% too deep, and HISS's within 15%. HSE06's gap of amorphous InGaZnO₄ is 21% under measured ones, and DD-PBE0's and HISS's are 8 to 9% over.", "cell": {"atoms": "In36 Ga24 Zn12 O102", "side_Å": 13.03, "film's_density_g/cm³": 6.15}, "site": "cell 4, site 78 (InGa2Zn), an O that was chosen at random, apart from its cell's others", "that_O_in_the_perfect_film": {"its_metals_(and_how_many_O_each_has)": "Ga at 1.88 Å (5 O), Zn at 1.98 Å (4 O), In at 2.12 Å (6 O), Ga at 2.22 Å (5 O)", "Bader_charge_e": -1.31, "electron's_potential_energy_over_the_mean_at_O_eV": 0.03, "atoms_within_3.5_Å_xyz": "O 0.00 0.00 0.00; Ga 1.42 0.75 0.99; Zn -0.82 -0.84 1.60; In 0.55 -0.55 -1.98; Ga -0.74 1.96 -0.72; O 0.30 2.45 0.73; O 0.50 0.55 2.60; O 0.66 1.56 -2.11; O -2.42 1.24 -0.56; O 2.38 -1.05 1.01; O -1.44 -1.41 -2.14; O 0.93 -2.59 -1.15; Ga 1.39 -2.61 0.66; O 0.01 -2.57 1.84; O 2.99 1.48 0.31; Zn -2.79 -0.08 -1.89; O 2.68 -0.54 -2.10"}, "cell's_gap_eV": {"r²SCAN": 1.33, "HSE06": 2.38, "DD-PBE0": 3.24, "HISS": 3.36, "HSE06, relaxed": 2.49}, "calculated_static_permittivity_in_the_correction": 14.0, "charges": [{"charge": "+2", "starting_structures": "28, of which 2 went to another place or bonding", "film's_change": {"furthest_move": "Zn by 1.59 Å", "move_over_0.5_Å": "2 Zn and 2 O", "bonds_broken": "1 Ga–O and 2 Zn–O", "bonds_made": "1 In–O, 1 Ga–O and 2 Zn–O"}, "atoms_within_3.5_Å_xyz": "O 0.22 2.14 0.70; In 0.56 -0.54 -2.13; Ga 1.64 0.95 1.28; Ga -0.89 2.11 -0.79; O -1.35 -1.27 -1.62; O 0.56 1.51 -2.02; O 2.24 -0.96 1.07; O 0.43 0.35 2.64; O -2.42 1.19 -0.41; Zn -2.75 -0.66 -0.38; O 0.97 -2.53 -1.09; Ga 1.40 -2.60 0.71; Zn -0.59 -1.31 2.73; O 3.01 1.38 0.08; O 0.09 -2.87 1.94; Zn -0.68 2.27 2.54; O 2.67 -0.61 -2.18", "formation_energy_eV": {"r²SCAN": 2.75, "HSE06": 3.01, "DD-PBE0": 3.79, "HISS": 4.17, "HSE06, relaxed": 3.1}, "of_which_the_images'_correction_in_r²SCAN_eV": 0.34, "a_lower_form_one_hop_away": {"hop": "the vacancy moves", "barrier_in_r²SCAN_eV": 0.4, "formation_energy_eV": {"r²SCAN": 2.55, "HSE06": 2.79, "DD-PBE0": 3.57, "HISS": 4.03}}}, {"charge": "+1", "starting_structures": "2, of which 2 gave electrons to the conduction band", "no_form": "r²SCAN found none here, and the hybrids weren't tried."}, {"charge": "0", "starting_structures": "39, of which 10 gave electrons to the conduction band", "trapped_electrons": {"of_the_highest_filled_level": "Ga with 4 O has 21% (and gains 0.59 e), In with 4 O has 18% (and gains 0.54 e)", "closest_of_those_metals": "Ga–In at 2.58 Å, against 3.35 in the perfect film"}, "film's_change": {"furthest_move": "Zn by 1.26 Å", "move_over_0.5_Å": "1 Zn, 2 O and 1 In", "bonds_broken": "1 In–O and 1 Zn–O", "bonds_made": "2 In–O and 1 Zn–O"}, "atoms_within_3.5_Å_xyz": "In 0.52 -0.39 -1.43; Ga 1.30 0.48 0.88; O 0.22 2.14 0.93; Ga -0.81 2.44 -0.65; O 0.56 1.75 -1.96; O -1.37 -1.23 -1.98; O -2.30 1.37 -0.50; O 0.92 -0.03 2.64; O 0.93 -2.62 -1.16; O 2.57 -1.37 0.90; Zn -0.48 -1.36 2.69; Ga 1.44 -2.81 0.63; O 2.95 1.39 0.44; Zn -2.73 0.09 -1.87; O 2.62 -0.44 -2.07", "trapped_electrons'_Kohn–Sham_level_eV": {"r²SCAN": -0.38, "HSE06": -0.92, "DD-PBE0": -1.69, "HISS": -1.45}, "formation_energy_eV": {"r²SCAN": 3.66, "HSE06": 3.58, "DD-PBE0": 3.64, "HISS": 4.14}}], "level_(+2/0)_from_the_conduction_edge_eV": {"r²SCAN": 0.46, "HSE06": 0.29, "DD-PBE0": -0.07, "HISS": -0.01}, "that_level_with_the_lower_forms_one_hop_away_eV": {"r²SCAN": 0.55, "HSE06": 0.4, "DD-PBE0": 0.03, "HISS": 0.06}, "stable_charge_at_the_conduction_edge,_before_any_hop": {"r²SCAN": "+2", "HSE06": "+2", "DD-PBE0": "0", "HISS": "0"}, "those_methods_agree_on_it": false, "notes": ["At charge 0, relaxing in HSE06 led to another structure, with a move of 0.6 Å, so that has no value.", "In DD-PBE0 and HISS, the other charge is the stable one after that hop."], "note_on_the_runs": "A run of rough relaxations has up to four, with the time of all and the steps of the longest.", "run_times": ["rough r²SCAN relaxations of a search, in our DFT code, 33 runs (173 to 174 atoms): 88 to 796 s each on 8 vCPUs (AMD EPYC, Intel Xeon).", "relaxations with a learned potential, and not DFT, 2 runs (173 atoms): 6 to 8 s each on one shared H100.", "r²SCAN relaxation and single point, in our DFT code, 3 runs (173 to 174 atoms): 189 to 282 s each on 8 vCPUs (AMD EPYC).", "single points in HSE06, DD-PBE0, HISS, with the search for lower states, in our DFT code, 3 runs (173 to 174 atoms): 38 s each on one H200.", "HSE06 relaxation and single point, in our DFT code, 3 runs (173 to 174 atoms): 21 to 27 s each on one H200.", "the molecule O₂ in each method, in our DFT code (2 atoms): 291 s on 8 vCPUs (AMD EPYC).", "r²SCAN force constants by finite differences, in our DFT code (174 atoms): 237 s on 8 vCPUs (AMD EPYC).", "rough r²SCAN relaxations of a search, in our DFT code (174 atoms): 7 s on one H200.", "r²SCAN relaxation and single point, in our DFT code (174 atoms): 12 s on one H200.", "single points in r²SCAN, HSE06, DD-PBE0, HISS, with the search for lower states, in our DFT code (174 atoms): 120 s on one H200.", "single points in HSE06, with the search for lower states, in our DFT code (174 atoms): 36 s on one H200."]}